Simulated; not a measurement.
{"formula": "C7H17NO7S", "space_group": "P-1", "property": "relaxed structure and formation energy", "method": {"name": "r²SCAN+rVV10", "program": "dft", "known_error": "On molecular and organic crystals with hydrogen in our tests, none with a Hubbard U, it put 14 formation energies 0.1 eV per atom below their measured enthalpies, and made volumes 5% too small, on average. Its competing phases and elements may have used any of our builds. Put on one zero, their energies agreed within 0.13 meV per atom in nine of ten, but about one magnetic run in fifty ended in another state."}, "notes": ["The hull is built from a list of measured and predicted phases of these elements, in the same method. Most of those were relaxed by a learned potential and then loosely by DFT, which in a few left the potential's cell as it was.", "The formation energy leaves out zero-point energy, which matters with so much hydrogen, and in our tests those of compounds rich in N–H bonds lay 0.06 to 0.19 eV per atom below their measured enthalpies.", "The cohesive energy is relative to free atoms, and not to free molecules.", "An organic compound can lie far above the hull and still keep, since its bonds change only over high barriers.", "The groups are judged by their atoms' distances, and leave out bonds to metals.", "A label such as C1 counts that element's sites, in the structure's order.", "The formation energy is relative to graphite, H₂ molecules, O₂ molecules, N₂ molecules and orthorhombic S₈.", "Our list of phases has no other structure of this formula, so none was compared.", "In a crystal of molecules, the gap in r²SCAN+rVV10 was typically 35 to 45% narrower than by G₀W₀ in our tests."], "structure": {"cell": {"a": 6.634, "b": 8.659, "c": 9.322, "alpha": 94.77, "beta": 105.07, "gamma": 91.95}, "sites": [["C", "2i", 0.0635, 0.3123, 0.1122], ["C", "2i", 0.1374, 0.7429, 0.8499], ["C", "2i", 0.1721, 0.7321, 0.443], ["C", "2i", 0.1921, 0.9143, 0.8994], ["C", "2i", 0.2413, 0.7832, 0.6095], ["C", "2i", 0.3111, 0.8044, 0.3565], ["C", "2i", 0.3218, 0.6483, 0.9182], ["H", "2i", 0.0161, 0.773, 0.3968], ["H", "2i", 0.0447, 0.1048, 0.8689], ["H", "2i", 0.0573, 0.232, 0.3609], ["H", "2i", 0.0542, 0.6015, 0.6487], ["H", "2i", 0.1013, 0.4347, 0.1536], ["H", "2i", 0.1281, 0.3637, 0.9257], ["H", "2i", 0.191, 0.2439, 0.1693], ["H", "2i", 0.2203, 0.931, 0.021], ["H", "2i", 0.2434, 0.7702, 0.238], ["H", "2i", 0.2496, 0.9095, 0.6295], ["H", "2i", 0.2774, 0.5229, 0.4698], ["H", "2i", 0.3175, 0.9311, 0.3746], ["H", "2i", 0.3366, 0.9509, 0.8718], ["H", "2i", 0.3399, 0.4594, 0.7872], ["H", "2i", 0.3503, 0.665, 0.0393], ["H", "2i", 0.3934, 0.74, 0.6599], ["H", "2i", 0.4644, 0.691, 0.8924], ["O", "2i", 0.0223, 0.9965, 0.826], ["O", "2i", 0.0319, 0.2909, 0.9553], ["O", "2i", 0.1491, 0.5677, 0.4167], ["O", "2i", 0.2813, 0.4882, 0.8719], ["O", "2i", 0.3224, 0.1971, 0.4514], ["O", "2i", 0.3398, 0.1748, 0.715], ["O", "2i", 0.4333, 0.4214, 0.6349], ["N", "2i", 0.0848, 0.7191, 0.6816], ["S", "2i", 0.4261, 0.2494, 0.6082]], "relaxed_in": "r²SCAN+rVV10", "before_relaxation": {"source": "a measured one from the Crystallography Open Database", "space_group": "P-1", "cell": {"a": 6.689, "b": 8.79, "c": 9.447, "alpha": 95.23, "beta": 104.88, "gamma": 92.21}, "sites": [["C", "2i", 0.0649, 0.3116, 0.1158], ["C", "2i", 0.1342, 0.7426, 0.8466], ["C", "2i", 0.1722, 0.7309, 0.4452], ["C", "2i", 0.1912, 0.911, 0.8964], ["C", "2i", 0.2375, 0.7832, 0.6085], ["C", "2i", 0.3085, 0.8043, 0.3601], ["C", "2i", 0.3163, 0.6485, 0.9127], ["H", "2i", 0.0303, 0.7671, 0.4072], ["H", "2i", 0.035, 0.083, 0.86], ["H", "2i", 0.035, 0.238, 0.351], ["H", "2i", 0.066, 0.627, 0.653], ["H", "2i", 0.0995, 0.4213, 0.1511], ["H", "2i", 0.111, 0.341, 0.938], ["H", "2i", 0.1816, 0.2526, 0.1645], ["H", "2i", 0.2149, 0.9305, 0.0045], ["H", "2i", 0.2402, 0.7811, 0.2537], ["H", "2i", 0.2462, 0.8964, 0.6242], ["H", "2i", 0.2668, 0.5329, 0.454], ["H", "2i", 0.3127, 0.9167, 0.3835], ["H", "2i", 0.3196, 0.9431, 0.8705], ["H", "2i", 0.329, 0.466, 0.801], ["H", "2i", 0.3496, 0.6656, 0.0215], ["H", "2i", 0.3761, 0.7475, 0.6529], ["H", "2i", 0.4397, 0.6835, 0.8819], ["O", "2i", 0.0246, 0.9932, 0.8241], ["O", "2i", 0.0323, 0.2889, 0.9601], ["O", "2i", 0.1517, 0.5685, 0.4197], ["O", "2i", 0.2709, 0.49, 0.8673], ["O", "2i", 0.3286, 0.2032, 0.4542], ["O", "2i", 0.3448, 0.1739, 0.7106], ["O", "2i", 0.4454, 0.4174, 0.6411], ["N", "2i", 0.0825, 0.7194, 0.6806], ["S", "2i", 0.4319, 0.2501, 0.6088]]}}, "values": {"formation_energy_eV_per_atom": -0.561, "energy_above_hull_meV_per_atom": 171, "cohesive_energy_eV_per_atom": 4.24, "band_gap_eV": 5.9, "gap_is_direct": false, "least_direct_gap_eV": 5.91, "density_g_per_cm3": 1.67, "volume_Å3_per_atom": 7.79, "magnetic_order": "none", "covalent_groups_of_non_metals_per_formula_unit": {"C7H17NO7S": 1}, "dimensions_of_bonding": 0, "is_polar": false, "nearest_neighbours_Å": {"H–O": 0.98, "H–N": 1.04, "C–H": 1.09, "O–S": 1.45, "C–N": 1.49}, "neighbours": {"C1, C4 and C7": "2 H at 1.09 to 1.10 Å (107 to 109° apart), 1 O at 1.41 to 1.42 Å and 1 C at 1.52 to 1.54 Å (O–C–C 107 to 112°)", "C2": "1 N at 1.51 Å and 3 C (2 at 1.52 and 1 at 1.54 Å)", "C3": "1 H at 1.10 Å, 1 O at 1.42 Å and 2 C at 1.52 Å", "C5": "2 H at 1.09 Å (109° apart), 1 N at 1.49 Å and 1 C at 1.52 Å (N–C–C 109°)", "C6": "2 H at 1.09 Å (108° apart), 1 C at 1.52 Å and 1 S at 1.77 Å (C–C–S 118°)", "H1, H5, H7, H8, H9, H10, H12, H13, H15, H16 and H17": "1 C at 1.09 to 1.10 Å", "H2 and H11": "1 O at 0.98 Å, facing 1 O at 1.76 to 1.92 Å (O–H···O 151 to 167°)", "H3 and H4": "1 N at 1.04 Å, facing 1 O at 1.79 to 1.90 Å (N–H···O 148 to 166°)", "H6 and H14": "1 O at 0.98 to 0.99 Å, facing 1 O at 1.65 to 1.70 Å (O–H···O 176 to 178°)", "O1, O2, O3 and O4": "1 H at 0.98 to 0.99 Å and 1 C at 1.41 to 1.42 Å", "O5, O6 and O7": "1 S at 1.45 to 1.49 Å", "N": "2 H at 1.04 Å (104° apart) and 2 C at 1.49 and 1.51 Å (C–N–C 117°)", "S": "3 O (1 at 1.45, 1 at 1.47 and 1 at 1.49 Å) and 1 C at 1.77 Å"}, "lowest_mixture_of_other_formulas": [{"formula": "H2O", "space_group": "R-3", "share_of_atoms": 0.576, "formation_energy_eV_per_atom": -1.067, "structure_is_from": "the Materials Project"}, {"formula": "C", "share_of_atoms": 0.207}, {"formula": "(NH4)2CO3·H2O", "space_group": "Pnma", "share_of_atoms": 0.086, "formation_energy_eV_per_atom": -0.855, "structure_is_from": "OQMD"}, {"formula": "(NH4)2S5", "space_group": "P2_1/c", "share_of_atoms": 0.076, "formation_energy_eV_per_atom": -0.3, "structure_is_from": "the Materials Project"}, {"formula": "(NH4)2S", "space_group": "Fm-3m", "share_of_atoms": 0.056, "formation_energy_eV_per_atom": -0.377, "structure_is_from": "OQMD"}], "energy_above_that_mixture_meV_per_atom": 171}, "measured": ["Measured at 153 K: a = 6.689 Å, b = 8.790 Å, c = 9.447 Å, α = 95.23°, β = 104.88° and γ = 92.21° (Wouters and Stalke, Acta Crystallographica C, 1996; COD 2005128). The relaxed volume is 3.6% smaller. In the measured cell, the relaxed fractional coordinates put every atom but H within 0.10 Å of its measured place, and every H within 0.28 Å. A measured place of H is often rough, above all where it was found with X-rays, which hardly see H and put it too near the atom that it is bonded to."], "notes_on_the_results": {"notes": ["DFT reaches this structure both by itself and after a learned potential has taken the relaxation's first steps. No distortion of lower symmetry was looked for, except any that an order of spins or orbitals brings, so the crystal may be unstable against one.", "The strongest bonds, judged by their lengths, form separate C₇H₁₇O₇NS groups, and the shortest contact between those is H–O at 1.65 Å. Between atoms other than H it is O–O at 2.64 Å.", "No moments survive from a start with parallel spins.", "The band gap is indirect, from the zone-boundary point k = (0, 0, 0.5) to Γ. The least direct gap lies at Γ. Here k is in the reciprocal axes of the conventional cell."]}, "run_times": {"relaxation_and_ground_state": ["The learned potential PET-MAD, first guess at the structure, which DFT may not use (66 atoms): 50 s on 4 vCPUs (AMD EPYC).", "r²SCAN+rVV10 single point, 2 runs (66 atoms, 24 k-points, spin-polarised): 15 to 16 s each on 16 vCPUs.", "r²SCAN+rVV10 relaxation, 4 runs (66 atoms): from 15 s (12 k-points, 6 steps) to 46 s (84 k-points, 2 steps) on 16 vCPUs, summing to 2.1 min.", "r²SCAN+rVV10 single point with band energies, 2 runs (66 atoms, 24 k-points): 13 s (bands at 36 k-points) and 24 s (bands at 84 k-points) on 16 vCPUs (AMD EPYC).", "Together these used 55 vCPU-minutes."]}}